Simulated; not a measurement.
{"formula": "CaYMg", "space_group": "I4mm", "property": "a calculation that gave no result", "of": {"calculation": "magnetocrystalline anisotropy", "settings": {"functional": "r2SCAN", "self-consistent": false}}, "method": {"name": "magnetocrystalline anisotropy, for the crystal as relaxed in r²SCAN", "program": "dft"}, "caution": "The crystal's structure or ground state is in some doubt; see the notes after the results.", "structure": {"cell": {"a": 3.791, "c": 13.472}, "sites": [["Ca", "2a", 0, 0, 0], ["Y", "2a", 0, 0, 0.2975], ["Mg", "2a", 0, 0, 0.6571]], "relaxed_in": "r²SCAN", "starting_structure": "a calculated one from the Alexandria database"}, "ground_state": {"method": "r²SCAN", "program": "dft", "energy_above_hull_meV_per_atom": 75, "magnetic_order": "antiferromagnetic", "kind_of_order_is_decided_in_this_method": false}, "notes_on_the_results": {"notes": ["The anisotropy is not settled, since the spins' response to spin–orbit coupling could not be solved.", "The remaining notes are on the crystal's structure and ground state.", "Another structure of this formula, one from Alexandria in space group P4/nmm, lies 45 meV per atom below the crystal.", "The magnetic order is undecided, since the lowest states are too close to rank with confidence. DFT often gives a metal weak moments that the real one lacks, so this one's may not be real."]}, "run_times": {"this_calculation": ["r²SCAN single point with force-theorem magnetic anisotropy, stopped by an error (6 atoms, 200 k-points, spin-polarised): 36 s on 16 vCPUs (Intel Xeon)."]}}